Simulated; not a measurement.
{"formula": "C12H12CaN2O8", "space_group": "P2_1/c", "property": "relaxed structure and formation energy", "method": {"name": "r²SCAN+rVV10", "program": "dft", "known_error": "On molecular and organic crystals with hydrogen in our tests, none with a Hubbard U, it put 14 formation energies 0.1 eV per atom below their measured enthalpies, and made volumes 5% too small, on average. Its competing phases and elements may have used any of our builds. Put on one zero, their energies agreed within 0.13 meV per atom in nine of ten, but about one magnetic run in fifty ended in another state."}, "notes": ["The hull is built from a list of measured and predicted phases of these elements, in the same method. Most of those were relaxed by a learned potential and then loosely by DFT, which in a few left the potential's cell as it was.", "The formation energy leaves out zero-point energy, which matters with so much hydrogen.", "An organic compound can lie far above the hull and still keep, since its bonds change only over high barriers.", "The groups are judged by their atoms' distances, and leave out bonds to metals.", "A label such as C1 counts that element's sites, in the structure's order.", "The formation energy is relative to fcc Ca, graphite, O₂ molecules, N₂ molecules and H₂ molecules.", "Our list of phases has no other structure of this formula, so none was compared.", "The gap in r²SCAN+rVV10 is typically 20 to 30% too narrow, by our tests."], "structure": {"cell": {"a": 7.77, "b": 9.825, "c": 8.766, "beta": 94.91}, "sites": [["Ca", "2a", 0, 0, 0], ["C", "4e", 0.0897, 0.2065, 0.3138], ["C", "4e", 0.1868, 0.5147, 0.9429], ["C", "4e", 0.1997, 0.1265, 0.4317], ["C", "4e", 0.2775, 0.5825, 0.0618], ["C", "4e", 0.3117, 0.194, 0.5384], ["C", "4e", 0.4025, 0.1232, 0.6541], ["O", "4e", 0.018, 0.1435, 0.2015], ["O", "4e", 0.0753, 0.1681, 0.8372], ["O", "4e", 0.2962, 0.5661, 0.5414], ["O", "4e", 0.4643, 0.5794, 0.2809], ["N", "4e", 0.3818, 0.5131, 0.1665], ["H", "4e", 0.1031, 0.5725, 0.8611], ["H", "4e", 0.2718, 0.6913, 0.0805], ["H", "4e", 0.3266, 0.1968, 0.0331], ["H", "4e", 0.3515, 0.5767, 0.4452], ["H", "4e", 0.38, 0.5162, 0.6113], ["H", "4e", 0.4903, 0.1707, 0.7405]], "relaxed_in": "r²SCAN+rVV10", "before_relaxation": {"source": "a measured one from the Crystallography Open Database", "space_group": "P2_1/c", "cell": {"a": 7.954, "b": 9.841, "c": 8.867, "beta": 95.5}, "sites": [["Ca", "2a", 0, 0, 0], ["C", "4e", 0.0858, 0.2008, 0.318], ["C", "4e", 0.1895, 0.5194, 0.9465], ["C", "4e", 0.1975, 0.1224, 0.4361], ["C", "4e", 0.2807, 0.5855, 0.0641], ["C", "4e", 0.3063, 0.1906, 0.5415], ["C", "4e", 0.3986, 0.1213, 0.656], ["O", "4e", 0.0224, 0.1371, 0.2051], ["O", "4e", 0.0643, 0.1758, 0.8441], ["O", "4e", 0.2916, 0.5614, 0.5361], ["O", "4e", 0.4661, 0.5808, 0.2827], ["N", "4e", 0.3822, 0.5152, 0.1679], ["H", "4e", 0.1213, 0.5698, 0.8725], ["H", "4e", 0.2725, 0.6814, 0.0726], ["H", "4e", 0.3172, 0.2135, 0.0347], ["H", "4e", 0.337, 0.575, 0.461], ["H", "4e", 0.357, 0.52, 0.593], ["H", "4e", 0.4739, 0.1692, 0.7267]]}}, "values": {"formation_energy_eV_per_atom": -0.597, "energy_above_hull_meV_per_atom": 266, "cohesive_energy_eV_per_atom": 5.03, "band_gap_eV": 3.02, "gap_is_direct": false, "least_direct_gap_eV": 3.05, "density_g_per_cm3": 1.75, "volume_Å3_per_atom": 9.53, "magnetic_order": "none", "covalent_groups_of_non_metals_per_formula_unit": {"C6H4NO3": 2, "H2O": 2}, "dimensions_of_bonding": 2, "is_polar": false, "nearest_neighbours_Å": {"O–H": 0.98, "C–H": 1.08, "C–O": 1.25, "O–N": 1.32, "C–C": 1.37, "Ca–O": 2.26}, "neighbours": {"Ca": "6 O (2 at 2.26, 2 at 2.29 and 2 at 2.39 Å) [CaO₆ octahedron, angles 87 to 93°]", "C1": "2 O at 1.25 and 1.26 Å (125° apart) and 1 C at 1.51 Å", "C2 and C5": "1 H at 1.08 to 1.09 Å and 2 C at 1.37 to 1.39 Å (C–C–C 120 to 121°)", "C3": "3 C (2 at 1.39 and 1 at 1.51 Å)", "C4 and C6": "1 H at 1.08 Å, 1 N at 1.35 to 1.36 Å and 1 C at 1.37 to 1.38 Å (N–C–C 120°)", "O1 and O2": "1 C at 1.25 to 1.26 Å and 1 Ca at 2.26 to 2.29 Å", "O3": "2 H at 0.98 and 0.99 Å (106° apart) and 1 Ca at 2.39 Å", "O4": "1 N at 1.32 Å", "N": "1 O at 1.32 Å and 2 C at 1.35 and 1.36 Å", "H1, H2, H3 and H6": "1 C at 1.08 to 1.09 Å", "H4 and H5": "1 O at 0.98 to 0.99 Å, facing 1 O at 1.74 to 1.75 Å (O–H···O 173 to 174°)"}, "lowest_mixture_of_other_formulas": [{"formula": "(NH4)2CO3·H2O", "space_group": "Pnma", "share_of_atoms": 0.486, "formation_energy_eV_per_atom": -0.855, "structure_is_from": "OQMD"}, {"formula": "C", "share_of_atoms": 0.286}, {"formula": "CaCO3", "space_group": "Pnma", "share_of_atoms": 0.119, "formation_energy_eV_per_atom": -2.484, "structure_is_from": "the Materials Project"}, {"formula": "CaCO3·6H2O", "space_group": "C2/c", "share_of_atoms": 0.11, "formation_energy_eV_per_atom": -1.38, "structure_is_from": "the Materials Project"}], "energy_above_that_mixture_meV_per_atom": 266}, "measured": ["Measured at 130 K: a = 7.954 Å, b = 9.841 Å, c = 8.867 Å and β = 95.50° (White et al., Crystal Growth & Design, 2014; COD 4511787). The relaxed volume is 3.5% smaller. In the measured cell, the relaxed fractional coordinates put every atom but H within 0.14 Å of its measured place, and every H within 0.24 Å. A measured place of H is often rough, above all where it was found with X-rays, which hardly see H and put it too near the atom that it is bonded to."], "notes_on_the_results": {"notes": ["DFT reaches this structure both by itself and after a learned potential has taken the relaxation's first steps. No distortion of lower symmetry was looked for, except any that an order of spins or orbitals brings, so the crystal may be unstable against one.", "The strongest bonds, judged by their lengths, form layers, and the shortest contact between those is O–H at 1.74 Å. Between atoms other than H it is O–O at 2.73 Å.", "No moments survive from a start with parallel spins.", "The band gap is indirect, from a point near k = (0.19, 0.01, −0.49) to a point near k = (0.47, 0, −0.47). At their nearest, the two edges' k-points lie 0.22 Å⁻¹ apart. The least direct gap lies at a point near k = (0.36, 0, −0.47). Here k is in the reciprocal axes of the conventional cell."]}, "run_times": {"relaxation_and_ground_state": ["The learned potential PET-MAD, first guess at the structure, which DFT may not use (70 atoms): 27 s on 4 vCPUs (AMD EPYC).", "r²SCAN+rVV10 single point, 2 runs (70 atoms, 16 k-points, spin-polarised): 16 to 18 s each on 16 vCPUs (AMD EPYC).", "r²SCAN+rVV10 relaxation, 4 runs (70 atoms): from 16 s (12 k-points, 5 steps) to 41 s (16 k-points, 12 steps) on 16 vCPUs (AMD EPYC), summing to 1.7 min.", "r²SCAN+rVV10 single point with band energies, 3 runs (70 atoms, 16 k-points): from 17 s (bands at 25 k-points) to 31 s (bands at 69 k-points) on 16 vCPUs (AMD EPYC), summing to 69 s.", "Together these used 56 vCPU-minutes."]}}